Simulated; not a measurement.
{"material": "Fm-3m Co₂MnGa(110) on Pm-3m ScRh₃(110)", "family": "joints between two conductors", "design": {"substrate": "ScRh3", "film": "Co2MnGa", "fit": 1}, "method": "One abrupt interface between two stoichiometric slabs in vacuum, at 0 K, with the film strained to the substrate. Indices are on the axes of each space group's standard setting. Each crystal was relaxed beforehand in r²SCAN+rVV10 in VASP. The learned potential PET-MAD ranked its faces and endings, and with D3 chose the arrangement, and but for magnetic metals and some other magnets set the film's thinning and inner displacements and each slab's far face, which DFT holds as they are. r²SCAN+rVV10 in our DFT code (PAW, 480 eV, dipole correction) relaxed up to 6 Å on each side of the interface, and the same atoms of each slab alone, for up to three pairs of endings. The values are those of the pair with the highest work of separation less the cost of its two cuts, which is the potential's less what the bare slabs gain in DFT.", "check_against_measurements": {"summary": "The works were compared with published values for 30 pairs. The 6 pairs of solid elements, whose values rest on estimated surface energies, were 0.27 J/m² off (root mean square), but the 24 of a metal on a carbide, nitride or boride, mostly measured as liquid drops and then raised by 28% (the median by which the solid metals' calculated surface energies exceed their liquids' measured surface tensions), were 1.3 J/m² too high on average, and their differences hardly beat predicting none (1.15 against 1.26 J/m²). The work functions of 41 faces, nearly all of elements, were 0.31 eV off, and 0.11 eV too low on average. Works between other compounds, and the distance, are unchecked. About a fifth of the library was added after this comparison: most of its magnets, ordered alloys and semimetals, every crystal of over 24 atoms, and those with Pr, Nd or a noble gas.", "properties": {"work of separation": {"bar": "missed, with an error in a change of 1.18 J/m², against a bar of 0.45 and 1.44 for predicting no change", "least_change_taken_as_resolved": "1.45 J/m²"}, "contact potential": {"bar": "missed, with an error in a change of 0.41 eV, against a bar of 0.30 and 0.82 for predicting no change", "least_change_taken_as_resolved": "0.45 eV"}}}, "warnings": ["r²SCAN often makes a magnetic metal's moments too large, as it may Co₂MnGa's.", "Nothing tests how far the two crystals would react in time, or whether this interface could be grown. Other faces, endings or oxygen contents can give very different values."], "substrate": {"formula": "ScRh3", "space_group": "Pm-3m", "lattice_lengths_A": [3.891, 3.891, 3.891], "face": "(110)", "cells_in_the_ending": 1, "outer_planes_before_relaxing": "Rh₂, ScRh at 1.4 Å, Rh₂ at 2.8 Å", "on_the_relaxed_bare_face": "each element's outermost atom lies at a depth of 0.0 Å for Rh and 1.2 Å for Sc", "bare_work_function_eV": 4.45}, "film": {"formula": "Co2MnGa", "space_group": "Fm-3m", "lattice_lengths_A": [5.66, 5.66, 5.66], "face": "(110)", "cells_in_the_ending": 1, "outer_planes_before_relaxing": "Co₂MnGa, Co₂MnGa at 2.0 Å", "on_the_relaxed_bare_face": "each element's outermost atom lies at a depth of 0.0 Å for Co, 0.1 Å for Ga and 0.1 Å for Mn", "note": "The lattice lengths are the unstrained crystal's, and the bare levels the strained film's.", "bare_work_function_eV": 4.87}, "fit": "1 cell of Co₂MnGa(110) on 1 of ScRh₃(110), with [1-10] along [001], in 21.4 Å² and 44 atoms; the film is strained by −2.8% and −2.8% in the plane and +3.1% along its normal", "values": {"work_of_separation_J_per_m2": 4.41, "shortest_distance_across_A": 2.5, "contact_potential_eV": 0.42}, "standard_errors": {}, "definitions": {"work_of_separation_J_per_m2": "The energy to part the interface into two relaxed slabs, with the film still strained.", "shortest_distance_across_A": "The shortest distance between an atom of the substrate and one of the film.", "contact_potential_eV": "The film's work function less the substrate's, on the bare faces that join."}, "search": ["the learned potential PET-MAD, with D3's dispersion, relaxed 32 placings of 2 pairs of endings, and has a work of separation of 4.71 J/m² for this one", "ScRh₃ ends, before relaxing and in one cell of its face, in Rh₂, ScRh at 1.4 Å, Rh₂ at 2.8 Å", "Co₂MnGa ends, before relaxing and in one cell of its face, in Co₂MnGa, Co₂MnGa at 2.0 Å", "the potential has no spin, and was given Ni in place of Co and Cr in place of Mn", "in the search, magnetic Co₂MnGa kept its bulk's structure throughout"], "other_endings": ["in the same DFT with ScRh₃ ending in ScRh, Rh₂ at 1.4 Å, ScRh at 2.8 Å, which ranks 1.00 J/m² behind: contact potential +1.04 eV and work of separation 3.41 J/m², with a bare work function of 3.83 eV for ScRh₃ and Co–Rh nearest across (its joined cell's furthest atom, of Sc, moved 0.17 Å)"], "bonding": "shortest distance across 2.50 Å (Mn–Rh, the film's atom first); contacts within 1.17 times their covalent radii and 0.7 Å of both atoms' shortest: Mn–Rh 9.3 per nm² at 2.50–2.51 Å, Ga–Rh 9.3 per nm² at 2.54–2.55 Å, Co–Rh 18.7 per nm² at 2.56–2.58 Å, Co–Sc 4.7 per nm² at 3.25 Å", "magnetism": ["bulk Co₂MnGa is ferromagnetic, with 0.8 µB on Co and 3.0 µB on Mn and 4.4 µB for each formula unit, which came lowest from 10 collinear starts in VASP's r²SCAN before it was relaxed, by 36 meV for each magnetic atom; longer and non-collinear orders weren't tried, and the real crystal's may differ", "in our DFT code's spheres, which differ from VASP's, its magnetic atoms nearest the interface have 1.8 µB on Co and 3.1 µB on Mn, against 1.5 µB on Co and 3.3 µB on Mn at the bare face; inside the slab they have 0.8 µB on Co and 2.9 µB on Mn", "with spins started as in the bulk, the joined cell has 31.0 µB, and its parts 30.1"], "moments_of_the_structures_atoms_bohr_magnetons": [-0.0, 0.01, 0.01, 0.01, 0.0, 0.0, -0.01, -0.01, 0.0, -0.02, -0.02, -0.02, 0.01, -0.03, 0.0, -0.0, 0.01, -0.03, 0.18, 0.18, 1.41, 1.41, 3.33, -0.09, 1.02, 1.02, 2.92, -0.07, 0.85, 0.85, 2.86, -0.07, 0.89, 0.89, 2.76, -0.07, 1.05, 1.05, 3.06, -0.06, 1.81, 1.8, 3.09, -0.07], "structure": {"cell_A": [[3.891, 0.0, 0.0], [0.0, 5.503, 0.0], [0.0, 0.0, 38.4]], "symbols": "Sc Rh Rh Rh Sc Rh Rh Rh Sc Rh Rh Rh Sc Rh Rh Rh Sc Rh Rh Rh Co Co Mn Ga Co Co Mn Ga Co Co Mn Ga Co Co Mn Ga Co Co Mn Ga Co Co Mn Ga", "substrate_atoms": 20, "positions_from_the_learned_potential_A": [[0.01, 2.75, 6.97], [0.0, 5.5, 7.0], [1.95, 4.14, 8.24], [1.95, 1.36, 8.24], [0.0, 0.0, 9.66], [0.0, 2.75, 9.59], [1.95, 1.38, 10.99], [1.95, 4.12, 10.99], [0.0, 2.75, 12.37], [0.0, 0.0, 12.37], [1.95, 4.13, 13.74], [1.95, 1.38, 13.74], [3.89, 0.0, 15.14], [3.89, 2.75, 15.12], [1.94, 1.38, 16.47], [1.94, 4.12, 16.47], [3.89, 2.76, 17.9], [3.88, 0.0, 17.92], [1.93, 4.15, 19.15], [1.94, 1.36, 19.16], [1.94, 4.13, 31.43], [1.94, 1.38, 31.43], [3.88, 0.0, 31.43], [3.88, 2.76, 31.43], [3.88, 1.38, 29.37], [3.88, 4.13, 29.37], [1.94, 2.76, 29.37], [1.94, 0.0, 29.37], [1.94, 4.13, 27.3], [1.94, 1.38, 27.3], [3.88, 0.0, 27.3], [3.88, 2.76, 27.3], [3.88, 1.38, 25.24], [3.88, 4.13, 25.24], [1.94, 2.76, 25.24], [1.94, 0.0, 25.24], [1.94, 4.13, 23.18], [1.94, 1.38, 23.18], [3.88, 0.0, 23.18], [3.88, 2.76, 23.18], [3.88, 1.38, 21.12], [3.88, 4.13, 21.12], [1.94, 2.76, 21.12], [1.94, 0.0, 21.12]], "relaxed_positions_A": [[0.01, 2.75, 6.97], [0.0, 5.5, 7.0], [1.95, 4.14, 8.24], [1.95, 1.36, 8.24], [0.0, 0.0, 9.66], [0.0, 2.75, 9.59], [1.95, 1.38, 10.99], [1.95, 4.12, 10.99], [0.0, 2.75, 12.37], [0.0, 0.0, 12.37], [1.95, 4.13, 13.74], [1.95, 1.38, 13.74], [3.89, 0.0, 15.16], [3.89, 2.75, 15.11], [1.94, 1.4, 16.47], [1.94, 4.1, 16.47], [3.89, 2.75, 17.88], [3.89, -0.0, 17.94], [1.94, 4.15, 19.14], [1.94, 1.36, 19.14], [1.94, 4.13, 31.37], [1.94, 1.38, 31.37], [3.89, 0.0, 31.37], [3.89, 2.76, 31.37], [3.89, 1.38, 29.31], [3.89, 4.13, 29.31], [1.94, 2.76, 29.31], [1.94, 0.0, 29.31], [1.94, 4.13, 27.25], [1.94, 1.38, 27.25], [3.89, 0.0, 27.25], [3.89, 2.76, 27.25], [3.89, 1.39, 25.18], [3.89, 4.12, 25.18], [1.94, 2.76, 25.24], [1.94, 0.0, 25.24], [1.94, 4.11, 23.23], [1.94, 1.4, 23.23], [3.89, 0.0, 23.12], [3.89, 2.76, 23.12], [3.89, 1.34, 20.81], [3.89, 4.18, 20.83], [1.94, 2.76, 21.22], [1.94, 0.01, 21.3]], "largest_force_eV_per_A": 0.052}, "run_times": ["structure search with the learned potential PET-MAD and D3 (44 atoms): 109 s on 16 vCPUs (AMD EPYC).", "r²SCAN+rVV10 relaxation of a slab in our DFT code, 5 runs (20 to 44 atoms): 32 to 858 s each on 16 vCPUs (AMD EPYC, Intel Xeon).", "r²SCAN+rVV10 single point of a slab in our DFT code, 5 runs (20 to 44 atoms): 28 to 334 s each on 16 vCPUs (AMD EPYC, Intel Xeon)."]}